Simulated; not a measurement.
{"formula": "Ca2Pd3CuSb4", "space_group": "P-4m2", "property": "Mössbauer parameters", "of": {"nucleus": "121Sb"}, "method": {"name": "r²SCAN", "program": "dft", "known_error": "In our tests its isomer shifts missed 16 measured ones by 0.5 mm/s on average, and its quadrupole couplings missed 83 measured ones of various elements, three of them Sb's, by 10% in the median."}, "notes": ["The parameters are for atoms at rest. Velocities are for the γ ray of 37.13 keV. The coupling is eQVzz, for the ground level's tabulated quadrupole moment Q of −543 mb (Stone, IAEA, INDC(NDS)-0833, 2021). A site's number counts its element's sites in the structure's order.", "The isomer shift is against InSb, from the density at the nucleus by a straight line that is fitted to the measured shifts of 16 sites. In our tests that line put InSb itself at +0.47 mm/s, and not at zero. How well it ranks similar crystals hasn't been tested.", "Spin–orbit coupling is left out, which can move the gradients at and beside Sb. In our tests it moved some heavy elements' by next to nothing, and Bi's in Bi₂Se₃ by over half."], "caution": "Some of these results are doubtful; see the notes after them.", "structure": {"cell": {"a": 4.492, "c": 11.085}, "sites": [["Ca", "2g", 0, 0.5, 0.2326], ["Pd", "1a", 0, 0, 0], ["Pd", "2g", 0, 0.5, 0.6356], ["Cu", "1b", 0.5, 0.5, 0], ["Sb", "1c", 0.5, 0.5, 0.5], ["Sb", "1d", 0, 0, 0.5], ["Sb", "2g", 0, 0.5, 0.8705]], "relaxed_in": "r²SCAN", "starting_structure": "a calculated one from the Alexandria database"}, "values": {"sites": {"Sb1": {"isomer_shift_mm_per_s": -1.06, "quadrupole_coupling_mm_per_s": 8.28, "Vzz_1e21_V_per_m2": -18.9, "asymmetry": 0, "Vzz_axis": "along c"}, "Sb2": {"isomer_shift_mm_per_s": -1.05, "quadrupole_coupling_mm_per_s": 7.84, "Vzz_1e21_V_per_m2": -17.9, "asymmetry": 0, "Vzz_axis": "along c"}, "Sb3": {"isomer_shift_mm_per_s": 1.67, "quadrupole_coupling_mm_per_s": 0.53, "Vzz_1e21_V_per_m2": -1.22, "asymmetry": 0.54, "Vzz_axis": "along c (towards a neighbouring Pd)"}}, "mean_isomer_shift_mm_per_s": 0.31}, "ground_state": {"method": "r²SCAN", "program": "dft", "energy_above_hull_meV_per_atom": 43, "magnetic_order": "none"}, "notes_on_the_results": {"notes": ["At Sb3, a coarser mesh of k-points changes the quadrupole coupling by 0.03 mm/s.", "By Löwdin's projections, Sb1's valence shell holds 1.69 s and 3.41 p electrons, of which the p orbital along the axis of Vzz holds 1.33 electrons, and the two across it 1.04 each on average; Sb2's valence shell holds 1.69 s and 3.41 p electrons, of which the p orbital along the axis of Vzz holds 1.32 electrons, and the two across it 1.05 each on average; Sb3's valence shell holds 1.58 s and 3.89 p electrons, of which the p orbital along the axis of Vzz holds 1.27 electrons, and the two across it 1.31 each on average. These counts move charge from anions to cations, so they compare only between sites with like neighbours, and to about 0.03 electron. In our tests such counts followed large changes of a gradient, but not always those of about 10%. In a few test crystals an s electron was worth about −19 mm/s of shift, and a p electron +1."]}, "run_times": {"this_property": ["r²SCAN single point with electric field gradients (10 atoms, 1,690 k-points): 29 s on 16 vCPUs (AMD EPYC).", "r²SCAN single point with electric field gradients (10 atoms, 784 k-points): 54 s on 4 vCPUs (AMD EPYC).", "r²SCAN single point (10 atoms, 384 k-points): 49 s on 4 vCPUs (AMD EPYC).", "Together these used 15 vCPU-minutes."]}}